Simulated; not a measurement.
{"formula": "LaPd3", "space_group": "Pm-3m", "property": "relaxed structure and ground state", "method": {"name": "r²SCAN+rVV10", "program": "dft", "in_general": "The crystal is relaxed with density functional theory in a plane-wave PAW code, using r²SCAN+rVV10, with spin. That is r²SCAN, a meta-GGA functional, with the nonlocal rVV10 term for dispersion forces. DFT starts from a learned potential's guess (PET-MAD or PET-OMat) where that lies near the starting structure, and from the starting structure too where the guess goes far. A few collinear magnetic orders are tried wherever a moment survives, and the relaxation keeps the starting symmetry unless such an order lowers it. All this is at 0 K, for perfectly ordered crystals, without zero-point energy, spin–orbit coupling or a Hubbard U."}, "values": {"volume_Å3_per_atom": 18.23, "density_g_per_cm3": 10.43, "formation_energy_eV_per_atom": -0.818, "cohesive_energy_eV_per_atom": 5.21, "band_gap_eV": 0.0, "magnetic_order": "none"}, "structure": {"cell": {"a": 4.178}, "sites": [["La", "1a", 0, 0, 0], ["Pd", "3c", 0, 0.5, 0.5]], "relaxed_in": "r²SCAN+rVV10", "starting_structure": "a measured one from the Crystallography Open Database", "before_relaxation": {"space_group": "Pm-3m", "cell": {"a": 4.228}, "sites": [["La", "1a", 0, 0, 0], ["Pd", "3c", 0, 0.5, 0.5]]}}, "measured": ["Measured at an unlisted temperature: a = 4.228 Å (Croft and Levine, Journal of Applied Physics 53, 2122, 1982; COD 1523422). The relaxed volume is 3.5% smaller."], "notes_on_the_results": {"notes": ["Relaxed LaPd₃: space group Pm-3m, 4 atoms in the primitive cell, 18.23 Å³ per atom, 10.43 g/cm³", "Neighbours: La has 12 Pd at 2.95 Å [cuboctahedron]. Pd has 4 La at 2.95 Å and 8 Pd at 2.95 Å [cuboctahedron].", "Formation energy: −0.818 eV per atom, from double hcp La (space group P6_3/mmc) and fcc Pd (space group Fm-3m, ferromagnetic in r²SCAN+rVV10, unlike the real metal; the moments lower it by about 10 meV per atom).", "Magnetism: no moments. No lower state came from starting with parallel spins.", "Band gap (r²SCAN+rVV10): none, so it is a metal. The density of states at the Fermi level, averaged over about 0.1 eV, is 0.23 per eV per atom."]}, "run_times": {"this_calculation": ["r²SCAN+rVV10 single point, 4 runs (4 atoms): from 4 s (500 k-points, light settings) to 5 s (500 k-points, spin-polarised, light settings) on 4 vCPUs (AMD EPYC), summing to 19 s.", "r²SCAN+rVV10 relaxation (4 atoms, 500 k-points, 5 steps): 5 s on 4 vCPUs (AMD EPYC).", "r²SCAN+rVV10 relaxation (4 atoms, 2,916 k-points, 4 steps): 7 s on 16 vCPUs (AMD EPYC).", "r²SCAN+rVV10 single point with band energies (4 atoms, 686 k-points, bands at 118 k-points): 6 s on 4 vCPUs (AMD EPYC).", "Together these used 3.9 vCPU-minutes."]}}